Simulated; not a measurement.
{"title": "A matched pair for the selective deposition of Co: CoCp(CO)₂, with SiMe₃(NMe₂) as the inhibitor, on Ru(0001) and on SiOCH", "precursor": "CoCp(CO)₂ [dicarbonyl(cyclopentadienyl)cobalt]", "inhibitor": "SiMe₃(NMe₂) [(dimethylamino)trimethylsilane]", "co-reactant": "H₂ [hydrogen]", "series": ["Selective deposition: each precursor, after SiMe₃(NMe₂) [(dimethylamino)trimethylsilane], on two surfaces. The first is bare Ru(0001), and the second is methylated amorphous SiO₂ (a model of SiOCH), with 2.8 Si–CH₃ and 1.4 OH per nm²", "Selective deposition: CoCp(CO)₂ [dicarbonyl(cyclopentadienyl)cobalt], after each inhibitor, on two surfaces. The first is bare Ru(0001), and the second is methylated amorphous SiO₂ (a model of SiOCH), with 2.8 Si–CH₃ and 1.4 OH per nm²"], "method": "Plane-wave PAW DFT, on periodic slabs. Learned potentials quenched any glass and proposed the poses and paths, and r²SCAN+rVV10 refined the lowest, so it gives the structures, bond lengths and charges. The other functionals' energies are single points on those structures, with hybrids only where the slab has a gap. A lower pose or path may exist, and only a few sorts of first reaction were searched. On a layer those were up to three sorts at what is left of the surface, and one attack on the inhibitor.", "known_errors": "Such calculations failed our test of whether they predict a measured selectivity. A kinetic rule, which we fixed beforehand, turned their energies into a call of growth on one surface, on the other, or with no selectivity. It was right for 22 of 50 published cases (44%), where always saying “no selectivity” is right for 25. Of the 25 selective cases it got 6 and had 3 backwards, and it called 9 of the other 25 selective. Where all the functionals agreed it was right for 19 of 38. On 24 further cases it got 11, as does that same guess. This tests the slabs, the energies and that rule together, and says nothing of any one energy's accuracy. The simpler comparisons of rates that are given here weren't tested themselves, and neither they nor the methods' agreement should be read as a forecast of whether or where a film grows. Each surface is one small, ideal patch, which is taken to stay as it is. A rate is that of the most reactive site that was found, however scarce, so a face with few such sites can seem as reactive as one with many. Steps, grain boundaries, dirt, later reactions, the precursor's decomposition in the gas and the growth of nuclei are left out, so a ratio of first steps' rates isn't a film's selectivity. This method's transition states missed our check against measurements: r²SCAN+rVV10 put 18 of 19, mostly of small molecules on silicon and metals, lower against the gas than experiments do, and was off by 0.38 eV on average (76% of their mean size, or 3.7 decades in a rate at 250 °C), and rev-vdW-DF2 by 0.30 eV (59%). A second check judged r²SCAN+rVV10's mean errors by pass marks that we fixed beforehand. Its measurements are mostly of small molecules, and its desorptions mostly of weakly bound ones, near 200 K. The 55 free-energy barriers to desorption from metals were 22% off, mostly too high, which passes, but is no better than guessing one value for all (rev-vdW-DF2 was 30% off, mostly too low, and misses). Without Au and Ag r²SCAN+rVV10's error is 32%, which would miss. The 31 on bare oxides and graphite were 18% off, which passes (rev-vdW-DF2 was 29% off, and misses). The 20 prefactors of desorption were 1.5 decades off, mostly too high, which only just passes, but is no better than guessing one value for all. The 16 free-energy barriers to a first reaction on metals were 26% off, mostly too low, which misses (rev-vdW-DF2 was 26% off, mostly too low, and misses). The 14 free-energy barriers to a layer's decomposition on metals were 51% off, mostly too high, which misses, and is no better than guessing one value for all (rev-vdW-DF2 was 50% off, and misses). The worst was four times too high, in a perfect layer that left its fragments no free site, and 3 more layers gave no value. The 10 chances that a precursor reacts at a collision were 4.2 decades off, too high in 8, which misses, and is no better than guessing one value for all (rev-vdW-DF2 was 4.0 decades off, too high in 8, and misses). About half of those references are our estimates from the dose that saturates a face, whereas the calculation is for its best site. The 12 chances that H₂ or CH₄ reacts at a collision with a metal were 1.6 decades off, too high in 12, which passes (rev-vdW-DF2 was 1.0 decades off, too high in 10, and passes). The 43 full layers' densities were 27% off, which misses. On metals the outcome was right for 42 of 43 molecules that react on heating, and 18 of 27 that leave whole, which misses. Another 5 of its slowest cases hadn't ended. No rate was checked for a precursor of Mo, Ru or Hf, on a native oxide, or for any precursor on a layer. The SiOCH slab may not be in its lowest form. ", "definitions": "Energies are electronic ones, in eV, with no zero-point term. A binding energy, a top and a reaction energy count from the surface and the molecule apart, and are negative where they lie lower. A reaction's top is its highest saddle, or what stands in for one, and its products may lie higher still. Its barrier is that top above the whole molecule's bound state, as it's given. No barrier was searched between that state and the gas or a path's start, so the desorption barrier is taken as the binding's size. A reaction's values are those of the site where its path was followed, and its product may lie lower at another. A table of the fastest reaction's rates takes each method's own fastest at each temperature. But on a layer each reaction's way in from the gas was followed too, and gives the top where it's the harder step. A layer's loss counts from the intact layer, with any co-reactant apart. It's that of one of the better-held molecules, so a weaker one may go sooner, and the last ones later. A method that has no value for it is given r²SCAN+rVV10's in the fates. Those and the uptakes are a freshly dosed layer's, before any co-reactant. A star marks what is bound to the surface, and ·H a molecule or ligand that has taken up a hydrogen.", "rates": {"about": "Rates are by transition-state theory, from each named method's energies on r²SCAN+rVV10's structures, with a value for each temperature. The spread is the range of the methods' logarithms. rev-vdW-DF2 and optB88-vdW are close kin, so their agreement shows little. Gases are ideal, with their translation, rigid rotation, symmetry number and spin. Calculated vibrations are r²SCAN+rVV10's harmonic ones, of the whole molecule and of the surface's light atoms that it engages. A small imaginary one counts as real, and any under 50 cm⁻¹ is raised to that. Estimated vibrations come from a rule of ours, which turns a gas's rigid motions into soft vibrations and is fitted to calculated ones, so their prefactors are only typical ones. On 919 calculated states, most of them outside that fit, it misses the free energy's thermal part by 12% on average (about 13-fold in a rate at 280 °C), and by far more with bulky ligands, so it's shifted to match a like calculated state where there is one. For a bulky precursor that is bonded or reacting on an insulator's layer, that shift instead comes from fits of ours to how tightly its structure is held, made on about 4,000 calculated states. With each face left out in turn, they miss those states' thermal part by 5% on average (about threefold in a rate at 250 °C). They're less sure in the most crowded states, and at a top that is no saddle. On a conductor's layer the same fits are used, and are less sure, since they were made on insulators. They're corrected there by half of their mean miss on the clean face, for that precursor or else for others. Every site is taken to cover 0.2 nm², to match the calculated one, to ignore its neighbours and to trap each molecule that strikes it while it's empty. Desorption follows from that by detailed balance. “At once” marks a constant over kT/h, about 10¹³ s⁻¹, where this theory fails and no spread is given. A reaction's rate is how fast an unreacted site is converted for good, if that were its only reaction. A product can fall back until its by-product leaves, or until a further step uses it up, which is assumed to take a second. Only the time that a site spends unreacted is counted, so a rate can exceed that step's. A reaction with no barrier, whose product lies below the bound molecule, is taken straight from the gas, with no wait as that molecule, so its rate is an upper limit. A layer's group that leaves as a molecule counts as lost only once it's in the gas. An H atom that splits off an arriving molecule on a metal is assumed not to return. The rate includes the wait for a molecule, so it can't exceed the collisions, and methods that all reach that limit may still differ on the barrier. Tunnelling, other conformers and a weakly bound molecule's free gliding are left out, so the spread isn't the whole error. These are single steps on an ideal face, and not rates of growth.", "celsius": [150, 250, 350], "pressures_Pa": {"precursor": 10, "inhibitor": 100, "co-reactant": 100}}, "surfaces": {"Ru(0001)": {"is": "bare Ru(0001)", "work_function_eV": {"r²SCAN+rVV10": 5.15}}, "SiOCH": {"is": "methylated amorphous SiO₂ (a model of SiOCH), with 2.8 Si–CH₃ and 1.4 OH per nm²", "note": "This is one patch of 1.5 nm² of one glass, whose sites differ from each other and from other patches'. It has strained small rings, and hollows about 5 Å deep. Its methyls are all on top, where a real low-k film also has them inside, and often pores.", "slab's_band_edges_from_the_vacuum_eV": {"r²SCAN+rVV10": {"highest_filled": -7.73, "lowest_empty": -1.43}, "HSE06-D3(BJ)": {"highest_filled": -8.57, "lowest_empty": -1.24}}}}, "precursor_on_the_clean_surfaces": {"Ru(0001)": {"cell": "1.01 nm², 64 atoms before the gas, 3×3 k-points and 540 eV", "whole_molecule": {"held_by": "6 bonds between its C and the face's Ru, 3 bonds between its Co and the face's Ru and 2 bonds between its O and the face's Ru", "shortest_distances_Å": {"its C to the face's Ru": 2.12, "its Co to the face's Ru": 2.62, "its O to the face's Ru": 2.16}, "its_most_stretched_bond": "Co–C, by 11%", "bader_charge_of_the_bound_molecule_e": -0.98, "binding_energy_eV": {"r²SCAN+rVV10": -3.85, "rev-vdW-DF2": -3.34, "optB88-vdW": -3.14, "spread": "0.71 eV (18%)"}, "vibrations": "calculated", "desorption": {"log10_prefactor_per_second_at_250_C": 19.5, "log10_rate_constant_per_second": {"r²SCAN+rVV10": [-26.2, -17.4, -11.5], "rev-vdW-DF2": [-20.0, -12.5, -7.4], "optB88-vdW": [-17.7, -10.6, -5.8], "spread": [8.5, 6.8, 5.7]}}}, "fastest_reaction_by_r²SCAN+rVV10_at_250_C": {"equation": "CoCp(CO)₂ → Co(C₅H₅)(CO)* + CO*", "doubts": ["Some of these results are doubtful; see the notes after them."], "sort": "scission of its Co–CO bond", "bader_charge_of_the_gas's_atoms_at_its_end_e": -0.82, "reaction_energy_eV": {"r²SCAN+rVV10": -4.2, "rev-vdW-DF2": -3.73, "optB88-vdW": -3.6, "spread": "0.60 eV (14%)"}, "vibrations": "calculated", "notes_on_the_results": {"doubts": ["No barrier was found on the path to its product, so its rate is an upper limit."]}}, "other_reactions": [{"equation": "CoCp(CO)₂ → C₇H₄CoO₂* + H*, by C–H scission", "doubts": ["Some of these results are doubtful; see the notes after them."], "r²SCAN+rVV10": {"reaction_energy_eV": -3.81}, "notes_on_the_results": {"doubts": ["Another proposed path, which might be lower, came to nothing in DFT."]}}]}, "SiOCH": {"cell": "1.45 nm², 109 atoms before the gas, 1×1 k-points and 540 eV", "whole_molecule": {"held_by": "no bond or hydrogen bond, going by distances", "shortest_distances_Å": {"its C to the face's H": 2.5}, "bader_charge_of_the_bound_molecule_e": 0.03, "binding_energy_eV": {"r²SCAN+rVV10": -0.75, "rev-vdW-DF2": -0.63, "optB88-vdW": -0.94, "HSE06-D3(BJ)": -0.82, "ωB97M-V": -0.81, "spread": "0.31 eV (41%)"}, "vibrations": "calculated", "desorption": {"log10_prefactor_per_second_at_250_C": 17.6, "log10_rate_constant_per_second": {"r²SCAN+rVV10": [10.1, 11.5, 12.5], "rev-vdW-DF2": [11.4, 12.6, "at once"], "optB88-vdW": [7.8, 9.7, 10.9], "HSE06-D3(BJ)": [9.2, 10.8, 11.9], "ωB97M-V": [9.3, 10.9, 11.9], "spread": [3.6, 2.9, null]}}}, "fastest_reaction_by_r²SCAN+rVV10_at_250_C": {"equation": "O–H* + CoCp(CO)₂ → O–Co(CO)₂* + CpH", "sort": "exchange of its C₅H₅ with the face's O–H", "lengths_at_its_top_Å": {"O–H, parting": 1.38, "H–C, forming": 1.28, "Co–O, forming": 1.88}, "reaction_energy_with_the_by_product_in_the_gas_eV": {"r²SCAN+rVV10": 1.64, "rev-vdW-DF2": 1.52, "optB88-vdW": 1.27, "HSE06-D3(BJ)": 1.38, "ωB97M-V": 1.47, "spread": "0.37 eV (23%)"}, "desorption_barrier_of_the_by_product_eV": {"r²SCAN+rVV10": 0.84, "rev-vdW-DF2": 0.72, "optB88-vdW": 0.83, "HSE06-D3(BJ)": 0.71, "ωB97M-V": 0.82, "spread": "0.13 eV (15%)"}, "vibrations": "calculated", "log10_prefactor_per_second_at_250_C": 12.6}, "other_reactions": [{"equation": "CoCp(CO)₂ → Co(C₅H₅)(CO)* + CO", "r²SCAN+rVV10": {"reaction_energy_with_the_by_product_in_the_gas_eV": 1.65}}]}}, "inhibitor_on_the_clean_surfaces": {"Ru(0001)": {"cell": "1.01 nm², 64 atoms before the gas, 3×3 k-points and 510 eV", "whole_molecule": {"held_by": "1 bond between its N and the face's Ru", "shortest_distances_Å": {"its N to the face's Ru": 2.35}, "its_most_stretched_bond": "Si–N, by 5%", "bader_charge_of_the_bound_molecule_e": 0.03, "binding_energy_eV": {"r²SCAN+rVV10": -1.45, "rev-vdW-DF2": -1.1, "optB88-vdW": -1.15, "spread": "0.35 eV (24%)"}, "vibrations": "calculated", "desorption": {"log10_prefactor_per_second_at_250_C": 18.7, "log10_rate_constant_per_second": {"r²SCAN+rVV10": [1.7, 5.0, 7.2], "rev-vdW-DF2": [5.9, 8.4, 10.0], "optB88-vdW": [5.3, 7.9, 9.6], "spread": [4.2, 3.4, 2.8]}}}, "fastest_reaction_by_r²SCAN+rVV10_at_250_C": {"equation": "SiMe₃(NMe₂) → C₅H₁₄NSi* + H*, by C–H scission", "doubts": ["Some of these results are doubtful; see the notes after them."], "sort": "scission of one of its C–H bonds", "lengths_at_its_top_Å": {"C–H, parting": 1.45}, "bader_charge_of_the_gas's_atoms_at_its_end_e": -0.6, "reaction_energy_eV": {"r²SCAN+rVV10": -2.25, "rev-vdW-DF2": -1.81, "optB88-vdW": -1.68, "spread": "0.57 eV (25%)"}, "vibrations": "calculated", "log10_prefactor_per_second_at_250_C": 12.0, "notes_on_the_results": {"doubts": ["Its reaction energy is that of a lower form of the product, to which no way was calculated."]}}, "other_reactions": [{"equation": "SiMe₃(NMe₂) → SiMe₃* + NMe₂*", "doubts": ["Some of these results are doubtful; see the notes after them."], "r²SCAN+rVV10": {"reaction_energy_eV": -2.14}, "notes_on_the_results": {"doubts": ["No path was found.", "On its path the molecule comes near its periodic image, so the values include that contact.", "Its reaction energy is that of a lower form of the product, to which no way was calculated."]}}]}, "SiOCH": {"cell": "1.45 nm², 109 atoms before the gas, 1×1 k-points and 540 eV", "whole_molecule": {"held_by": "1 hydrogen bond between its N and the face's H", "shortest_distances_Å": {"its N to the face's H": 1.68}, "bader_charge_of_the_bound_molecule_e": 0.08, "binding_energy_eV": {"r²SCAN+rVV10": -0.84, "rev-vdW-DF2": -0.79, "optB88-vdW": -0.98, "HSE06-D3(BJ)": -0.88, "ωB97M-V": -0.82, "spread": "0.19 eV (23%)"}, "vibrations": "calculated", "desorption": {"log10_prefactor_per_second_at_250_C": 18.2, "log10_rate_constant_per_second": {"r²SCAN+rVV10": [9.3, 11.0, 12.2], "rev-vdW-DF2": [9.9, 11.5, 12.6], "optB88-vdW": [7.6, 9.7, 11.0], "HSE06-D3(BJ)": [8.8, 10.6, 11.8], "ωB97M-V": [9.5, 11.2, 12.3], "spread": [2.3, 1.8, 1.6]}}}, "fastest_reaction_by_r²SCAN+rVV10_at_250_C": {"equation": "O–H* + SiMe₃(NMe₂) → O–SiMe₃* + HNMe₂", "sort": "exchange of its NMe₂ with the face's O–H", "lengths_at_its_top_Å": {"O–H, parting": 1.65, "H–N, forming": 1.05, "Si–O, forming": 2.31}, "reaction_energy_with_the_by_product_in_the_gas_eV": {"r²SCAN+rVV10": -1.0, "rev-vdW-DF2": -0.93, "optB88-vdW": -1.06, "HSE06-D3(BJ)": -1.07, "ωB97M-V": -1.02, "spread": "0.14 eV (14%)"}, "desorption_barrier_of_the_by_product_eV": {"r²SCAN+rVV10": 0.41, "rev-vdW-DF2": 0.4, "optB88-vdW": 0.57, "HSE06-D3(BJ)": 0.46, "ωB97M-V": 0.45, "spread": "0.17 eV (41%)"}, "vibrations": "calculated", "log10_prefactor_per_second_at_250_C": 11.9}}}, "inhibitor_layers": {"Ru(0001)": {"form": "a layer of SiC₅H₁₄N from SiMe₃(NMe₂), held by C–Ru and N–Ru bonds (SiMe₃(NMe₂) → SiC₅H₁₄N* + ½ H₂)", "molecules_in_the_cell": 3, "molecules_per_nm2": 1.9, "height_Å": 5.4, "bonds_to_the_face": {"C–Ru": {"for_each_molecule": 3.0, "mean_Å": 2.33}, "N–Ru": {"for_each_molecule": 1.0, "mean_Å": 2.34}}, "share_of_the_face_hidden_from_above": 0.8, "widest_opening_from_above_Å": 1.8, "widest_opening_with_one_missing_Å": 7.6, "energy_of_adding_the_first_eV": {"r²SCAN+rVV10": -1.65, "rev-vdW-DF2": -1.35, "optB88-vdW": -1.29, "spread": "0.36 eV (22%)"}, "loss_by_heat": {"equation": "C₅H₁₄NSi* → CH₂* + C₄H₁₂NSi*", "doubts": ["Only the scission of one of each molecule's Si–C bonds was searched. Its other bonds may part far sooner.", "Some of these results are doubtful; see the notes after them."], "reaction_energy_eV": {"r²SCAN+rVV10": -0.73, "rev-vdW-DF2": -0.68, "optB88-vdW": -0.59, "spread": "0.14 eV (19%)"}, "vibrations": "calculated and estimated", "log10_rate_of_crossing_its_top_per_molecule_per_second": {"r²SCAN+rVV10": [10.1, 10.6, 11.0], "rev-vdW-DF2": [10.3, 10.8, 11.1], "optB88-vdW": [9.4, 10.1, 10.5], "spread": [0.9, 0.7, 0.6]}, "notes_on_the_results": {"doubts": ["By r²SCAN+rVV10 at 250 °C its product mostly falls back, so its rate of crossing is an upper limit on its decomposing by this path.", "Another proposed path, which might be lower, came to nothing in DFT.", "In C₅H₁₄NSi* → CH₂* + C₄H₁₂NSi* nothing was followed to the gas. Its products were reached by no joined path, and may still lie far above their lowest places. So the molecule may decompose nearly as fast as it crosses that top.", "Its reaction energy is that of a lower form of the product, to which no way was calculated."]}}, "loss_by_H₂": {"equation": "C₅H₁₄NSi* + H₂ → SiMe₃(NMe₂) + H*", "doubts": ["Some of these results are doubtful; see the notes after them."], "reaction_energy_with_the_by_product_in_the_gas_eV": {"r²SCAN+rVV10": 0.61, "rev-vdW-DF2": 0.45, "optB88-vdW": 0.54, "spread": "0.16 eV (26%)"}, "vibrations": "calculated", "log10_rate_per_molecule_per_second": {"r²SCAN+rVV10": [-1.6, 2.5, 4.5], "rev-vdW-DF2": [1.6, 3.6, 3.9], "optB88-vdW": [2.0, 3.4, 3.5], "spread": [3.6, 1.1, 1.0]}, "notes_on_the_results": {"doubts": ["Its path passes through a minimum at -1.14 eV in r²SCAN+rVV10, and its rate includes the wait there, with another state's vibrations standing in for that minimum's.", "This is of H₂'s binding. The face has rearranged under the bound molecule, in that 2 of its Ru–C and 1 of its Ru–H bonds parted. The binding includes that, and no barrier to it was searched for.", "This is of H₂'s binding. The bound molecule has a bond far longer than in the gas (H–H, by 31%), so it's only loosely called whole.", "The layer is crowded, in that its weakest molecule gains 0.4 eV less than a lone one in r²SCAN+rVV10. Any one molecule's loss can relieve that, so a fast loss may only thin the layer."]}}}, "SiOCH": {"form": "a layer of SiC₃H₉ from SiMe₃(NMe₂), held by Si–O bonds, in place of some of the face's H (SiMe₃(NMe₂) + H* → SiC₃H₉* + C₂H₇N)", "doubts": ["Some of these results are doubtful; see the notes after them."], "molecules_in_the_cell": 1, "molecules_per_nm2": 0.7, "height_Å": 3.1, "bonds_to_the_face": {"Si–O": {"for_each_molecule": 1.0, "mean_Å": 1.65}}, "share_of_the_face_hidden_from_above": 0.2, "widest_opening_from_above_Å": 10.4, "face's_protons_left_in_the_cell": {"O–H": 1}, "energy_of_adding_the_first_eV": {"r²SCAN+rVV10": -1.0, "rev-vdW-DF2": -0.94, "optB88-vdW": -1.09, "HSE06-D3(BJ)": -1.1, "ωB97M-V": -1.03, "spread": "0.16 eV (16%)"}, "loss_by_H₂": {"equation": "C₃H₉Si* + H₂ → C₃H₁₀Si + H*", "reaction_energy_with_the_by_product_in_the_gas_eV": {"r²SCAN+rVV10": 1.37, "rev-vdW-DF2": 1.31, "optB88-vdW": 1.5, "HSE06-D3(BJ)": 1.38, "ωB97M-V": 1.38, "spread": "0.19 eV (14%)"}, "vibrations": "calculated", "log10_rate_per_molecule_per_second": {"r²SCAN+rVV10": [-27.3, -21.4, -17.4], "rev-vdW-DF2": [-26.5, -20.7, -16.8], "optB88-vdW": [-27.1, -21.2, -17.2], "HSE06-D3(BJ)": [-27.5, -21.5, -17.5], "ωB97M-V": [-28.8, -22.6, -18.4], "spread": [2.3, 1.9, 1.6]}}, "notes_on_the_results": {"doubts": ["The layer that we call full hides 20% of the face, not counting the face's own groups, and has an opening 10.4 Å wide. One more molecule can be added, and only our criterion on its energy stops the layer there."]}}}, "precursor_on_a_layer_with_one_molecule_missing": {"Ru(0001)": {"note": "These take the layer as given, though r²SCAN+rVV10 doesn't show it to stay at 150 or 250 or 350 °C.", "cell": "1.57 nm², with 142 atoms in the slab and its layer, 2×2 k-points and a cutoff of 540 eV", "not_searched": ["No further reaction was searched, since in the learned potential the precursor reacts freely with the face itself."], "whole_molecule": "No adsorbed state in which it stays whole is given.", "fastest_reaction_by_r²SCAN+rVV10_at_250_C": {"equation": "CoCp(CO)₂ → Co(C₅H₅)(CO)* + CO*", "sort": "scission of its Co–CO bond", "lengths_at_its_top_Å": {"Co–C, parting": 2.21}, "vibrations": "estimated"}, "other_reactions": [{"equation": "CoCp(CO)₂ → its products* (Co–C parted)", "doubts": ["Some of these results are doubtful; see the notes after them."], "notes_on_the_results": {"doubts": ["No barrier was found.", "That nothing hinders its way from the gas is the learned potential's finding alone."]}}], "notes_on_the_results": {"doubts": ["No sound bound state of the whole precursor was found, but a pose reacted as DFT relaxed it."]}}, "SiOCH": "The cell holds one molecule, so this is the clean surface."}, "run_times": {"about": "Measured hours of all the calculations that this pair draws on, most of which other records share. A card is a GPU.", "programs": ["dft", "dft", "PET-MAD-S 1.6.0", "dft-python", "simple-dftd3 1.7"], "r²SCAN+rVV10": {"core_hours": 2005.3}, "rev-vdW-DF2": {"core_hours": 204.36}, "optB88-vdW": {"core_hours": 233.2}, "HSE06-D3(BJ)": {"core_hours": 49.2, "card_hours": 0.09}, "ωB97M-V": {"core_hours": 371.95, "card_hours": 0.17}, "searches, and other runs": {"core_hours": 654.72, "card_hours": 0.21}}}